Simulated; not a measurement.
{"formula": "AgTeS2O8", "space_group": "C2/m", "property": "effective masses", "method": {"name": "r²SCAN+rVV10 without spin–orbit coupling or phonons, as the bare bands' conductivity masses, averaged over each edge's carriers at 300 K", "program": "The DFT code and BoltzTraP2 26.3.1"}, "notes": ["A carrier's mass is the harmonic mean over directions.", "The distance to the next band is the least at one k-point, among the states within 0.1 eV of the edge.", "The masses are averaged over magnetic domains.", "Spin–orbit coupling on its heavy atoms can change the masses markedly.", "The moments are held in their order, which a real crystal may have lost at 300 K. Another order, even of nearly the same energy, can halve or double a heavy mass.", "Values are capped at 50 mₑ. A heavier mass is only rough, and the interpolation's noise can make it far too light.", "The remaining notes are on the crystal's structure and ground state.", "With spin–orbit coupling a gap in r²SCAN+rVV10 is usually too narrow, so it needn't be nearer the real one than the gap without.", "r²SCAN+rVV10 can choose the wrong magnetic order, or give one to a crystal that really has none."], "caution": "Some of these results are doubtful; see the notes after them.", "structure": {"cell": {"a": 8.464, "b": 5.215, "c": 7.632, "beta": 100.72}, "sites": [["Ag", "2a", 0, 0, 0], ["Te", "2c", 0, 0, 0.5], ["S", "4i", 0.3903, 0, 0.2511], ["O", "4i", 0.2988, 0, 0.0719], ["O", "4i", 0.3021, 0, 0.3973], ["O", "8j", -0.0022, 0.2659, 0.7261]], "relaxed_in": "r²SCAN+rVV10", "starting_structure": "a calculated one from the Alexandria database"}, "values": {"electron_mass_mₑ": 9.2, "electron_masses_by_direction_mₑ": {"at 3° from a": 4.7, "along b": 11, "at 3° from the normal to the ab plane": "over 50"}, "electron_density_of_states_mass_mₑ": 7.8, "effective_density_of_conduction_states_at_300_K_per_cm3": 5.5e+20, "distance_to_the_next_conduction_band_of_its_spin_eV": 1.35, "hole_mass_mₑ": 3.1, "hole_masses_by_direction_mₑ": {"at 8° from [101]": 1.5, "at 2° from [10−1]": 5.8, "along b": 7.5}, "hole_density_of_states_mass_mₑ": 4.9, "effective_density_of_valence_states_at_300_K_per_cm3": 2.7e+20, "distance_to_the_next_valence_band_of_its_spin_eV": 0.01}, "ground_state": {"method": "r²SCAN+rVV10", "program": "dft", "energy_above_hull_meV_per_atom": 104, "magnetic_order": "antiferromagnetic"}, "notes_on_the_results": {"notes": ["Electrons: 4.66 mₑ at 3° from a, 10.8 along b and 50 at 3° from the normal to the ab plane, with a harmonic mean of 9.18. Their density-of-states mass, with all bands and valleys, is 7.83 mₑ. At the edge's own wavevector, the next band of its spin lies 1.58 eV higher. Among the states within 0.1 eV of the edge, that vertical distance falls to about 1.35 eV.", "The gap of these bands, 1.12 eV, is well under HSE06's, 2.12, so their edges may be other states than the real ones, or have other shapes.", "The magnetic cell is twice as large as the crystal's primitive cell. That folds the bands, so the next band can be the same one, brought from another wavevector.", "The remaining notes are on the crystal's structure and ground state.", "The crystal's relaxation moved far from the starting structure.", "The crystal's strongest bonds, judged by their lengths, formed layers before its relaxation, and now form a three-dimensional network.", "Where a spin is spread over several atoms, as here, the gap in r²SCAN+rVV10 was typically about half of HSE06's in our tests."], "on_the_method": {"known_error": "We have no test on magnets or on bands as narrow as its electrons' and holes', whose masses depend strongly on the functional, and whose real carriers often hop as small polarons."}}, "run_times": {"this_property": ["r²SCAN+rVV10 single point with band energies, 6 runs (24 atoms, 120 k-points, spin-polarised): from 18 s (bands at 1 k-point) to 2.0 min (bands at 320 k-points) on 16 vCPUs (AMD EPYC), summing to 6.8 min.", "BoltzTraP2, band interpolation and Boltzmann transport (24 atoms, 12 bands, 606 irreducible k-points): 11 s on 4 vCPUs (AMD EPYC).", "Together these used 1.8 vCPU-hours."]}}